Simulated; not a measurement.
{"material": "amorphous SiO₂/largely crystalline HfO₂ with an oxide layer of 50% B and 50% Lu", "family": "dipole layers between amorphous silica and largely crystalline hafnia", "design": {"dopant": "B", "codopant": "Lu", "share": 50}, "added_cations_1e14_per_cm2": {"B": 3.63, "Lu": 3.63}, "method": "Learned potentials made this structure. NEP89 quenched the two films, and PET-MAD relaxed them, and then, with every mass set to 25 u, melted the middle of the stack at 5000 K, held it at 3200 K for 4.5 ps, cooled it to 1400 K in 9 ps and then to 100 K, and relaxed it. r²SCAN at 500 eV (PAW, Γ point, dipole correction) then relaxed it for up to 12 steps, towards 0.12 eV/Å. Atoms tagged 0 stayed where the potentials put them, and those tagged 2 moved as one body. The undoped stacks' and crystalline oxides' values were calculated beforehand in the DFT code, with the same PAW files. A threshold shift is the vacuum step of a blank, which is the same stack with a layer of HfO₂, less this stack's.", "check_against_measurements": "This method missed its check: for six elements, differences between mean shifts were 0.32 V off, where 0.25 was allowed and predicting no change gives 0.44. That supports a large change's direction, and not its size. The other quantities are unchecked. No measured shift was compared for B. No measured shift was compared for Lu.", "limits": "There is no silicon channel, gate metal or fixed charge, and the layer was put at the interface by hand. The potentials have no explicit long-range electrostatics. PET-MAD's energies favour large dipoles more than r²SCAN's do, so it probably exaggerates differences between layers. The slab's free faces can set its gap. The melt's height is fixed by an assumed volume for each oxide, which the added thickness mostly repeats.", "note": "This is one small glass. Its step scatters from glass to glass by 0.6 to 1.2 V, depending on the layer, so only the mean of many is a prediction. A state's shares are as the DFT code divides it among the atoms, and another division would give other shares.", "zero_of_the_shifts": "The blank only adds HfO₂ to HfO₂, which should shift nothing, yet its vacuum step lies 0.26 ± 0.05 V from that of the stack with no layer, for an unknown cause. So the zero of these shifts is unsure by about that much, and those from the blank were mostly more negative than the measured ones. This layer's mean shift is negative from the blank and positive from the stack with no layer, so the calculation doesn't show which way it moves a threshold.", "threshold_shift_of_all_cells_V": {"mean": -0.141, "standard_error": 0.079, "cells": 125, "mean_from_the_stack_with_no_layer": 0.133}, "r2SCAN": {"vacuum_step_hafnia_less_silica_eV": -0.85, "slab_gap_eV": 3.786, "highest_filled_state_shares": {"Si": 0.01, "O": 0.85, "Hf": 0.01, "Lu": 0.12, "B": 0.01}, "lowest_empty_state_shares": {"Si": 0.0, "O": 0.46, "Hf": 0.54, "Lu": 0.0, "B": 0.0}, "threshold_shift_V": -1.233, "largest_force_left_eV_per_angstrom": 0.112, "dopants": {"B": {"effective_coordination_number": 2.96, "oxygen_bond_angstrom": 1.369, "share_of_its_oxygens_on_Si": 0.36, "share_of_its_oxygens_on_Hf": 0.45}, "Lu": {"effective_coordination_number": 5.09, "oxygen_bond_angstrom": 2.198, "share_of_its_oxygens_on_Si": 0.61, "share_of_its_oxygens_on_Hf": 0.39}}, "Si_O_Si_bridges": 41, "oxygens_on_one_Si": 14, "O_O_bonds": 0}, "structure_from_the_learned_potentials": {"cell_angstrom": [10.5, 10.5, 29.0], "elements": "Si Si Si O O Si O Si O O O O O Si O Si O Si O O O Si O O Si O O O O O Si Si Si O Si Si O Si O O O O Si O Si O O O O O Si Si O O O Si Si O O O Si O O Si O O O O O O O O Hf O O O Hf O O O O O O O O O O O Hf Hf O O O O Hf O Hf Hf Hf Hf Hf O O O O Hf O Hf O Hf Hf O O O O Hf O O Hf O Hf Hf Hf O O Hf Hf O Hf Hf O O O O Hf O O O O O O O O O O O Lu B O B O O O O O O O B O B O Lu Lu Lu", "tags": "10000010011110101010001000001111110011000001101000111111111011110110100012221221221222211111122111212121121212221121112221122111221221211122122111111111111111111111", "positions_angstrom": [[4.485, 6.31, 11.966], [4.351, 6.326, 8.925], [2.448, 8.462, 8.076], [2.838, 4.144, 6.236], [7.627, 9.33, 5.378], [5.653, 1.527, 7.826], [4.968, 0.981, 9.112], [7.677, 0.293, 6.073], [6.146, 0.677, 6.506], [3.781, 5.237, 12.952], [8.073, 4.704, 15.116], [3.835, 6.35, 10.463], [4.315, 7.753, 12.651], [7.079, 5.138, 6.179], [6.754, 6.829, 15.102], [1.261, 4.443, 6.486], [7.794, 0.969, 15.094], [0.442, 7.311, 6.427], [2.417, 1.18, 10.086], [1.574, 8.473, 6.693], [0.241, 3.421, 5.685], [9.214, 2.897, 6.001], [8.143, 4.106, 11.432], [8.537, 1.519, 5.342], [8.112, 7.9, 6.008], [5.745, 7.101, 8.767], [7.882, 7.853, 7.629], [10.353, 6.924, 7.878], [2.146, 3.852, 10.482], [9.483, 10.258, 11.919], [0.117, 7.406, 9.407], [8.744, 9.783, 10.536], [7.585, 5.6, 11.511], [8.222, 6.302, 12.844], [7.291, 6.694, 8.618], [4.309, 4.074, 6.915], [7.17, 9.47, 10.737], [8.121, 6.193, 14.473], [3.362, 9.729, 8.424], [4.557, 2.524, 7.227], [8.149, 4.062, 5.617], [8.451, 0.153, 7.491], [8.473, 1.536, 8.359], [9.528, 8.509, 9.941], [3.706, 0.219, 9.71], [7.405, 5.312, 7.77], [1.469, 8.296, 9.376], [3.285, 7.091, 7.99], [7.002, 2.208, 8.429], [9.685, 7.836, 5.574], [6.094, 10.44, 11.61], [1.463, 2.362, 10.737], [7.928, 6.405, 10.083], [2.967, 10.093, 13.283], [0.802, 1.921, 12.11], [9.738, 9.702, 13.452], [3.753, 4.396, 14.323], [8.941, 0.839, 9.801], [0.127, 8.362, 13.432], [4.376, 4.826, 8.349], [4.26, 9.184, 13.447], [5.99, 5.782, 11.712], [9.843, 10.44, 17.15], [0.822, 4.468, 9.693], [0.984, 4.418, 8.106], [10.498, 3.038, 10.052], [5.717, 9.903, 13.105], [9.368, 2.627, 7.599], [8.258, 9.331, 14.002], [7.318, 6.586, 5.444], [1.026, 5.926, 5.848], [5.529, 4.662, 5.989], [5.92, 9.634, 19.417], [3.824, 6.27, 21.835], [6.311, 1.024, 23.594], [3.824, 9.77, 21.837], [0.653, 2.602, 19.483], [6.354, 6.271, 21.638], [1.106, 6.266, 21.659], [0.191, 4.536, 19.831], [6.31, 4.522, 23.592], [3.512, 1.016, 23.655], [5.482, 2.533, 17.466], [8.751, 8.018, 23.658], [1.066, 4.517, 23.615], [6.311, 8.027, 23.588], [9.08, 2.763, 21.843], [2.658, 5.041, 15.419], [9.295, 9.645, 19.188], [6.664, 0.934, 16.99], [4.543, 8.098, 20.007], [0.203, 2.585, 17.578], [3.412, 4.235, 17.858], [6.353, 9.777, 21.634], [2.363, 6.267, 23.238], [1.004, 8.978, 16.093], [3.964, 5.948, 18.518], [9.674, 1.756, 15.998], [10.198, 1.015, 22.138], [5.684, 7.95, 16.281], [7.604, 9.768, 23.222], [3.956, 7.276, 17.058], [1.108, 9.768, 21.657], [6.918, 1.313, 11.724], [4.815, 4.589, 20.002], [2.362, 2.766, 23.238], [10.315, 0.42, 14.318], [10.195, 4.515, 22.14], [6.099, 5.506, 17.889], [7.604, 6.268, 23.225], [2.363, 9.768, 23.239], [9.08, 9.766, 21.841], [7.839, 8.44, 19.978], [5.079, 10.168, 17.601], [6.355, 2.766, 21.635], [2.294, 8.594, 20.116], [7.541, 0.206, 18.628], [10.162, 0.878, 19.984], [7.603, 2.764, 23.224], [3.511, 8.017, 23.654], [4.942, 4.52, 22.119], [4.38, 2.776, 19.174], [7.131, 6.605, 19.448], [1.108, 2.762, 21.656], [3.826, 2.769, 21.839], [0.212, 6.31, 18.685], [6.63, 4.206, 16.429], [8.744, 5.952, 18.755], [4.941, 8.021, 22.116], [4.943, 1.02, 22.118], [6.411, 7.987, 18.155], [1.067, 8.019, 23.615], [8.75, 4.514, 23.656], [0.94, 5.741, 16.881], [10.196, 8.018, 22.14], [0.143, 8.123, 20.047], [2.24, 9.716, 18.687], [2.504, 2.206, 19.074], [1.067, 1.019, 23.615], [8.753, 1.014, 23.657], [0.327, 5.952, 10.179], [9.081, 6.267, 21.846], [3.51, 4.519, 23.653], [9.934, 8.243, 17.752], [0.467, 2.807, 15.036], [5.165, 4.335, 15.13], [2.936, 9.666, 16.653], [0.105, 7.375, 14.399], [4.356, 8.893, 15.061], [7.623, 10.113, 14.889], [6.88, 9.601, 15.905], [9.442, 6.981, 15.004], [2.497, 1.074, 16.049], [5.016, 0.964, 19.988], [7.944, 2.629, 16.857], [1.256, 6.687, 14.63], [4.545, 10.145, 10.978], [1.574, 5.871, 15.666], [3.168, 2.927, 14.184], [10.483, 9.193, 16.891], [2.225, 6.775, 19.19], [8.866, 2.219, 11.651], [1.876, 1.258, 13.929], [2.082, 3.062, 16.48]]}, "structure_after_r2SCAN": {"cell_angstrom": [10.5, 10.5, 29.0], "elements": "Si Si Si O O Si O Si O O O O O Si O Si O Si O O O Si O O Si O O O O O Si Si Si O Si Si O Si O O O O Si O Si O O O O O Si Si O O O Si Si O O O Si O O Si O O O O O O O O Hf O O O Hf O O O O O O O O O O O Hf Hf O O O O Hf O Hf Hf Hf Hf Hf O O O O Hf O Hf O Hf Hf O O O O Hf O O Hf O Hf Hf Hf O O Hf Hf O Hf Hf O O O O Hf O O O O O O O O O O O Lu B O B O O O O O O O B O B O Lu Lu Lu", "tags": "10000010011110101010001000001111110011000001101000111111111011110110100012221221221222211111122111212121121212221121112221122111221221211122122111111111111111111111", "positions_angstrom": [[4.496, 6.205, 11.932], [4.351, 6.326, 8.925], [2.448, 8.462, 8.076], [2.838, 4.144, 6.236], [7.627, 9.33, 5.378], [5.653, 1.527, 7.826], [4.98, 0.969, 9.108], [7.677, 0.293, 6.073], [6.146, 0.677, 6.506], [3.809, 5.119, 12.908], [8.081, 4.541, 15.042], [3.82, 6.306, 10.449], [4.362, 7.647, 12.613], [7.079, 5.138, 6.179], [6.773, 6.689, 15.018], [1.261, 4.443, 6.486], [7.828, 0.812, 15.026], [0.442, 7.311, 6.427], [2.437, 1.176, 10.074], [1.574, 8.473, 6.693], [0.241, 3.421, 5.685], [9.214, 2.897, 6.001], [8.124, 4.017, 11.337], [8.537, 1.519, 5.342], [8.112, 7.9, 6.008], [5.745, 7.101, 8.767], [7.882, 7.853, 7.629], [10.353, 6.924, 7.878], [2.145, 3.833, 10.485], [9.508, 10.162, 11.889], [0.124, 7.387, 9.407], [8.739, 9.748, 10.512], [7.588, 5.517, 11.453], [8.247, 6.163, 12.794], [7.291, 6.694, 8.618], [4.309, 4.074, 6.915], [7.166, 9.431, 10.715], [8.137, 6.04, 14.417], [3.362, 9.729, 8.424], [4.557, 2.524, 7.227], [8.149, 4.062, 5.617], [8.451, 0.153, 7.491], [8.473, 1.536, 8.359], [9.516, 8.481, 9.9], [3.718, 0.208, 9.707], [7.405, 5.312, 7.77], [1.472, 8.283, 9.374], [3.285, 7.091, 7.99], [7.002, 2.208, 8.429], [9.685, 7.836, 5.574], [6.097, 10.38, 11.611], [1.466, 2.342, 10.728], [7.942, 6.373, 10.068], [2.96, 9.936, 13.201], [0.797, 1.857, 12.082], [9.753, 9.547, 13.4], [3.782, 4.229, 14.251], [8.935, 0.811, 9.794], [0.124, 8.193, 13.36], [4.376, 4.826, 8.349], [4.269, 9.061, 13.412], [5.994, 5.679, 11.644], [9.86, 10.24, 17.084], [0.826, 4.449, 9.692], [0.984, 4.418, 8.106], [10.509, 3.008, 10.038], [5.713, 9.815, 13.089], [9.368, 2.627, 7.599], [8.263, 9.18, 13.92], [7.318, 6.586, 5.444], [1.026, 5.926, 5.848], [5.529, 4.662, 5.989], [5.953, 9.434, 19.337], [3.87, 6.054, 21.759], [6.358, 0.807, 23.518], [3.87, 9.553, 21.76], [0.681, 2.397, 19.422], [6.4, 6.054, 21.561], [1.153, 6.05, 21.582], [0.229, 4.328, 19.759], [6.357, 4.305, 23.515], [3.558, 0.8, 23.579], [5.516, 2.357, 17.4], [8.797, 7.802, 23.581], [1.112, 4.3, 23.538], [6.357, 7.81, 23.511], [9.127, 2.547, 21.767], [2.665, 4.847, 15.336], [9.323, 9.437, 19.115], [6.701, 0.759, 16.928], [4.584, 7.886, 19.925], [0.231, 2.387, 17.526], [3.469, 4.061, 17.784], [6.399, 9.561, 21.557], [2.409, 6.051, 23.162], [1.041, 8.793, 16.034], [4.002, 5.766, 18.464], [9.707, 1.58, 15.943], [10.245, 0.798, 22.061], [5.702, 7.782, 16.214], [7.65, 9.552, 23.146], [3.992, 7.098, 17.014], [1.154, 9.552, 21.581], [6.929, 1.247, 11.744], [4.865, 4.38, 19.927], [2.409, 2.549, 23.161], [10.353, 0.241, 14.281], [10.242, 4.298, 22.064], [6.144, 5.339, 17.81], [7.65, 6.051, 23.148], [2.409, 9.551, 23.162], [9.126, 9.55, 21.765], [7.867, 8.235, 19.917], [5.097, 9.993, 17.544], [6.402, 2.55, 21.559], [2.327, 8.385, 20.057], [7.572, 0.002, 18.556], [10.199, 0.662, 19.914], [7.65, 2.548, 23.148], [3.557, 7.801, 23.578], [4.988, 4.303, 22.042], [4.415, 2.579, 19.108], [7.175, 6.412, 19.361], [1.154, 2.545, 21.579], [3.873, 2.552, 21.763], [0.257, 6.111, 18.612], [6.645, 4.019, 16.371], [8.789, 5.754, 18.701], [4.987, 7.805, 22.04], [4.99, 0.803, 22.041], [6.488, 7.823, 18.056], [1.113, 7.802, 23.539], [8.796, 4.298, 23.579], [0.963, 5.536, 16.804], [10.243, 7.801, 22.064], [0.172, 7.912, 19.969], [2.267, 9.512, 18.641], [2.532, 2.039, 18.983], [1.114, 0.803, 23.538], [8.8, 0.798, 23.58], [0.329, 5.931, 10.176], [9.127, 6.05, 21.769], [3.556, 4.302, 23.576], [9.956, 8.039, 17.674], [0.476, 2.656, 14.978], [5.186, 4.186, 15.071], [2.966, 9.51, 16.598], [0.115, 7.21, 14.335], [4.347, 8.74, 15.015], [7.624, 9.963, 14.805], [6.85, 9.459, 15.801], [9.455, 6.824, 14.954], [2.503, 0.917, 15.98], [5.054, 0.77, 19.919], [7.976, 2.458, 16.801], [1.26, 6.508, 14.557], [4.558, 10.119, 10.962], [1.586, 5.682, 15.585], [3.221, 2.76, 14.059], [10.507, 8.998, 16.822], [2.252, 6.571, 19.128], [8.873, 2.16, 11.664], [1.9, 1.115, 13.87], [2.096, 2.908, 16.453]]}, "run_times": ["melt and quench of 2 cells with the learned potential PET-MAD, 64 runs (164 atoms): 3,859 to 5,714 s each on 4 vCPUs (AMD EPYC, Intel Xeon).", "r²SCAN relaxation, 127 runs (164 atoms): 118 to 786 s each on 16 vCPUs (AMD EPYC, Intel Xeon).", "HSE06 single point, 4 runs (164 atoms): 453 to 815 s each on 16 vCPUs (AMD EPYC, Intel Xeon)."]}